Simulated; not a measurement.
{"material": "amorphous Ti₆₃Al₂₀La₁₇ oxide", "nominal_atomic_percent": {"Al": 7.1, "La": 6.04, "O": 64.48, "Ti": 22.38}, "how_its_cells_were_made": "The learned potential PET-MAD-S 1.6 cooled 6 melts of about 100 atoms (starting temperature 2800 to 3500 K) at 62 to 78 K/ps, with its pressure corrected to DFT's, to 45% of their starting temperature, and then to 300 K in a few ps. VASP, in r²SCAN+rVV10 without spin, then relaxed each glass's atoms and volume at 0 K. Springs kept the hot anions from pairing. So fast a quench leaves more disorder than a real glass has, and the composition may really crystallise or unmix.", "cell": "Number 3 of 6. One cell's values scatter about the glass's.", "atoms_in_the_cell": {"Al": 8, "La": 6, "O": 65, "Ti": 22}, "structure": {"method": "A learned potential's quench, last relaxed in r²SCAN+rVV10 by our DFT code.", "cubic_cell_side_angstrom": 10.741, "positions_angstrom": {"Al": [[10.48, 7.27, 2.89], [5.68, 1.56, 2.84], [2.25, 5.45, 9.88], [0.74, 9.52, 2.06], [3.96, 1.07, 0.66], [4.53, 4.02, 0.92], [2.85, 4.61, 7.03], [0.26, 7.78, 10.31]], "La": [[2.28, 8.13, 7.36], [5.79, 6.48, 8.01], [5.34, 10.63, 8.59], [6.86, 6.64, 1.94], [10.42, 10.7, 5.05], [0.54, 4.23, 4.39]], "O": [[7.23, 10.29, 10.27], [7.25, 2.47, 2.94], [7.99, 6.4, 10.1], [8.65, 1.72, 5.96], [6.76, 3.37, 5.89], [2.41, 8.86, 2.12], [4.17, 8.4, 8.84], [3.75, 0.72, 2.53], [7.25, 1.57, 8.38], [1.14, 4.97, 6.62], [4.53, 4.79, 6.49], [2.71, 0.68, 4.91], [3.76, 4.98, 2.18], [6.05, 10.67, 2.02], [0.76, 1.77, 6.18], [10.43, 2.9, 0.9], [3.25, 6.67, 4.17], [9.39, 3.91, 7.99], [0.56, 10.56, 0.45], [8.32, 4.68, 1.43], [1.67, 0.98, 8.66], [4.12, 9.22, 4.3], [1.63, 2.81, 2.83], [5.92, 0.56, 4.44], [4.65, 7.74, 2.14], [6.61, 8.34, 4.13], [8.67, 9.29, 5.99], [9.73, 0.7, 9.11], [9.7, 2.64, 3.43], [4.56, 7.49, 6.32], [2.91, 6.74, 0.29], [10.24, 6.86, 7.45], [0.13, 9.53, 7.4], [0.19, 8.76, 3.68], [7.88, 2.81, 10.61], [2.3, 1.74, 0.52], [7.42, 8.49, 8.31], [0.56, 6.16, 9.76], [1.04, 6.04, 2.85], [6.19, 5.87, 4.19], [8.79, 0.89, 1.14], [5.91, 9.86, 6.43], [1.18, 3.97, 9.2], [0.01, 8.0, 1.28], [8.07, 8.56, 1.31], [9.61, 8.6, 9.54], [2.77, 3.27, 5.28], [0.63, 0.38, 2.87], [3.25, 10.33, 7.04], [5.05, 2.39, 1.28], [8.96, 6.66, 3.54], [2.94, 3.0, 7.75], [5.89, 4.98, 0.32], [1.51, 8.78, 9.53], [5.89, 7.74, 10.53], [6.88, 4.29, 8.51], [4.62, 1.64, 6.5], [8.36, 10.49, 3.62], [7.68, 6.65, 6.53], [4.13, 9.99, 0.38], [3.33, 4.11, 10.39], [2.97, 5.91, 8.29], [4.17, 1.56, 9.67], [4.75, 2.8, 3.83], [8.9, 4.43, 5.08]], "Ti": [[2.53, 2.57, 9.51], [9.3, 8.38, 7.53], [7.19, 9.79, 4.97], [4.03, 9.52, 2.46], [0.03, 5.06, 8.15], [0.74, 1.57, 1.48], [2.87, 6.49, 2.38], [7.47, 4.62, 10.27], [7.89, 6.01, 4.94], [4.87, 7.36, 4.62], [7.79, 10.28, 1.87], [4.51, 10.65, 5.53], [7.75, 8.32, 10.08], [4.93, 3.23, 5.65], [4.1, 8.18, 10.61], [2.37, 1.46, 6.74], [8.23, 2.74, 4.55], [8.73, 2.94, 1.65], [8.25, 1.04, 9.98], [0.53, 10.43, 9.26], [2.97, 2.1, 3.78], [7.84, 2.99, 7.44]]}}, "density": {"method": "The volume that VASP's r²SCAN+rVV10 gave after the learned potential's quench.", "known_error": "It was 4% from the measured density (root mean square) in 45 oxide glasses and dense films.", "g_per_cm3": 4.21}, "thermal_conductivity": {"method": "Calculated by the harmonic theory of Allen and Feldman, in r²SCAN+rVV10 without spin, by our plane-wave PAW DFT code. That relaxed the cell's atoms again at its volume, to 0.003 eV/Å, and found its force constants by perturbation theory, at 500 eV and Γ. They were interpolated to 4×4×4 wavevectors, with the long-ranged forces of the Born charges. A mode's diffusivity sums its couplings to the others by the heat flux, and we gave that sum's delta function a Gaussian's standard deviation of 1.2 meV, which is four spacings of the lower half of the modes. The modes have Bose–Einstein statistics, and the structure is frozen at every temperature. Anharmonicity, the long free paths of sound waves, any electrons' heat and a film's interfaces are left out.", "known_error": "It usually reads low, and it failed its check on films. For about 55 bulk oxide glasses at room temperature, it gave a median 0.8 of the measured value, and 0.65 to 1.1 for eight in ten. About a quarter of those were measured as diffusivities, which we multiplied by our own heat capacities. For 19 oxide and nitride films the median was 0.8 too, but that range was 0.5 to 1.6, and it predicted the changes between one laboratory's films no better than assuming none. In–Zn and In–Ga–Zn oxides read 0.45 to 0.75, and no oxide of Hf or Zr could be checked. Other temperatures are nearly unchecked, and the cold values can be much lower still, as Si₃N₄'s was at 100 K.", "cautions": ["Some of these results are doubtful; see the notes after them."], "at_300_k_w_per_m_k": 1.05, "along_x_y_and_z_at_300_k_w_per_m_k": [1.01, 1.06, 1.09], "by_temperature_w_per_m_k": {"100 K": 0.481, "150 K": 0.696, "200 K": 0.855, "250 K": 0.97, "300 K": 1.05, "400 K": 1.16, "500 K": 1.22, "600 K": 1.25}, "notes_on_the_results": {"cautions": ["In this cell, some interpolated modes away from Γ are imaginary, and are left out."]}}, "dielectric_response": {"method": "Perturbation theory in r²SCAN+rVV10 by our DFT code, on a shifted 2×2×2 mesh, with the ions' part from the harmonic modes at Γ. One soft mode can dominate that part in a cell.", "known_error": "These weren't themselves checked against measurements. In 356 oxide cells both constants were a median 2% above those of a method in VASP, whose static constant erred by about 25% against measured oxides. That one was 1.6 to 1.8 times too high for five of nine films with much La or Zr, and only 0.4 to 0.6 of the four highest measured constants, those of Nb₂O₅, SrTa₂O₆, LaLuO₃ and a bismuth borate.", "electronic_dielectric_constant": 4.5, "static_dielectric_constant": 27.8, "mean_born_charges_e": {"Al": 3.12, "La": 4.4, "O": -2.41, "Ti": 4.8}}, "run_times": ["r²SCAN+rVV10 relaxation, perturbation theory with a field and Allen–Feldman sums in our DFT code (101 atoms): 614 s on 16 vCPUs (AMD EPYC)."]}